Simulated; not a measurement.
{"formula": "Zr4InPN2", "space_group": "P-6m2", "property": "plasma frequency and Fermi velocity", "method": {"name": "r²SCAN", "program": "The DFT code and BoltzTraP2 26.3.1", "known_error": "In our tests on 28 metals, its plasma frequencies missed the measured ones by 13% in the median and were mostly too high, most of all in the magnets Fe and FeSn, at 1.7 and 2.6 times the measured."}, "notes": ["BoltzTraP2 interpolated the bands from 300 irreducible k-points. The sums over the Fermi surface are at 300 K, without spin–orbit coupling. The plasma frequency is Drude's, unscreened. All electrons are taken to have one mean free path λ, which isn't calculated. Correlations that make electrons heavier are left out."], "structure": {"cell": {"a": 3.358, "c": 13.413}, "sites": [["Zr", "2g", 0, 0, 0.3673], ["Zr", "2h", "1/3", "2/3", 0.1832], ["In", "1a", 0, 0, 0], ["P", "1d", "1/3", "2/3", 0.5], ["N", "2i", "2/3", "1/3", 0.2721]], "relaxed_in": "r²SCAN", "starting_structure": "a calculated one from the Open Quantum Materials Database"}, "values": {"plasma_frequency_eV": 3.0, "rms_fermi_velocity_1e5_m_per_s": 4.48, "resistivity_times_mean_free_path_1e-16_ohm_m2": 25.8, "lowest_plasma_frequency_eV": 2.75, "highest_plasma_frequency_eV": 3.13, "resistivity_times_mean_free_path_along_best_axis_1e-16_ohm_m2": 24.5, "resistivity_times_mean_free_path_along_worst_axis_1e-16_ohm_m2": 28.7}, "ground_state": {"method": "r²SCAN", "program": "dft", "energy_above_hull_meV_per_atom": 56, "magnetic_order": "none"}, "notes_on_the_results": {"notes": ["The plasma frequency is 3.13 eV in the ab plane and 2.75 along c, with a root mean square of 3.00. On their own k-mesh, these sums have 0.28 states per eV and atom at the Fermi level.", "The resistivity times λ is 24.5 × 10⁻¹⁶ Ω m² in the ab plane and 28.7 along c, with a harmonic mean of 25.8."]}, "run_times": {"this_property": ["r²SCAN single point with band energies, 2 runs (8 atoms, 432 k-points): 19 s (bands at 72 k-points) and 26 s (bands at 132 k-points) on 4 vCPUs (AMD EPYC).", "r²SCAN single point with band energies, 3 runs (8 atoms, 432 k-points): from 10 s (bands at 300 k-points) to 14 s (bands at 320 k-points) on 16 vCPUs (AMD EPYC), summing to 35 s.", "BoltzTraP2, band interpolation and Boltzmann transport, 3 runs (8 atoms, 6 bands): from 3 s (132 irreducible k-points) to 4 s (300 irreducible k-points) on 4 vCPUs (AMD EPYC), summing to 11 s.", "Together these used 13 vCPU-minutes."]}}